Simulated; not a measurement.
{"formula": "InGaN2", "space_group": "I-42d", "property": "point defect", "of": {"defect": "Sn on In's site"}, "method": {"name": "HSE06 supercell at one k-point, with the atoms held where r²SCAN left them after a search in PBEsol, and corrected for its size", "program": "VASP 6.6.1, with our DFT code for the band gap and the permittivities, and pydefect 0.10.1 for the correction", "known_error": "Twenty donors' levels were 0.13 eV from measured ones on average, but the eight deeper than 0.1 eV were 0.3 off and the worst 1.2."}, "notes": ["Charges from +1 to −1 were calculated, in a supercell of 64 atoms whose images lie 9.5 Å apart. There, at one mean-value k-point, away from Γ, VASP relaxed nine defect structures with PBEsol, and then, with r²SCAN, the best at each charge that the defect held. A relaxation stops, often at its first step in the second functional, once it is predicted to gain under 4 meV more in the first or 8 meV in the second, and that gain is counted. One that runs out of steps may have up to 50 meV left. The size correction (after Kumagai and Oba) uses a static permittivity of 12.0 to 12.3 by axis.", "Only the nearest neighbours are listed, so longer bonds may be left out.", "A shallow level's depth isn't the hybrid's own, since the model takes its mass and permittivity from the study in r²SCAN."], "caution": "Some of these results are doubtful; see the notes after them.", "values": {"host_band_gap_eV": 1.5, "stable_charges": [1, 0], "transition_levels": [{"charges": "+1/0", "above_valence_band_eV": 1.49, "below_conduction_band_eV": 0.01, "kind": "shallow donor"}]}, "structure": {"cell": {"a": 4.771, "c": 9.364}, "sites": [["In", "4a", 0, 0, 0], ["Ga", "4b", 0, 0, 0.5], ["N", "8d", 0.2863, 0.25, 0.125]], "relaxed_in": "r²SCAN", "starting_structure": "a calculated one from the Alexandria database"}, "ground_state": {"method": "r²SCAN", "program": "our DFT code", "energy_above_hull_meV_per_atom": 33, "magnetic_order": "none"}, "notes_on_the_results": {"notes": ["VASP then ran HSE06 on two of the defect's structures and on the perfect cell, with the atoms held. Those are the states that were stable in r²SCAN or might become so, and the hybrid hasn't tested any other charge. The valence-band top is the perfect cell's highest level, moved by r²SCAN's step from its k-point to the true top, and the gap of 1.5 eV is HSE06's by our DFT code.", "As the Fermi level rises through the gap, the defect's charge goes from +1 to 0. (+1/0) is shallow: no deeper state of its electron was found, and a hydrogen-like model with a calculated band mass of 0.11 free-electron masses binds it by roughly 0.01 eV. No negative state was found to be stable in the gap.", "Counting from the valence-band top, the study from r²SCAN's energies, in the same gap, has (+1/0) shallow, about 0.01 eV from the conduction-band bottom by a hydrogen-like model.", "At a charge of +1, it has 4 N at 2.09 Å, where In had 4 N at 2.16 Å.", "In HSE06 some of the charge is in a band at a charge of 0, so that state is left out.", "At a charge of −1 the extra electrons spread widely from each of the search's usual starting structures that settled in PBEsol, whose conduction band lies too low. So three distorted starting structures were relaxed again at a k-point where that band lies 1.04 eV higher. None gave a settled structure with those electrons localised in the gap. A DX centre isn't ruled out.", "These further numbers aren't settled. A state at a charge of 0 isn't counted, since some of the charge is in a band. If it is counted, then by HSE06's own states, at +1 and 0, (+1/0) lies 0.86 eV inside the conduction band. The energy of so spread an electron depends on the cell. At its one k-point, the perfect crystal's lowest empty level lies 1.24 eV above the conduction-band bottom, and the electron gains up to 0.15 eV by exchange with itself.", "The remaining notes are on the crystal's structure and ground state.", "At its size, the gap in r²SCAN is typically 20 to 40% too narrow, by our tests, and can be under half the real one."]}, "run_times": {"this_property": ["Our DFT code, r²SCAN single point (8 atoms, 5×5×5 k-mesh): 7 s on 4 vCPUs (AMD EPYC).", "Our DFT code, HSE06 single point (8 atoms, 147 k-points): 8.5 min on 16 vCPUs (AMD EPYC).", "Our DFT code, r²SCAN single point with band energies (8 atoms, 6×6×6 k-mesh, bands at 4 k-points): 8 s on 4 vCPUs (AMD EPYC).", "Our DFT code, r²SCAN DFPT Γ-point phonons, permittivity and Born charges with their ground state (8 atoms, 400 k-points, further k-points of its own for the field's response): 30 s on 16 vCPUs (AMD EPYC).", "pydefect, finite-size charge corrections, 9 runs: 2 to 3 s each on 4 vCPUs (AMD EPYC), summing to 22 s.", "Its runs, timed or not, include those on the perfect crystal, and the semilocal search for the defect's structures."]}}